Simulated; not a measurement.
{"formula": "Y3Rh2PtSn3", "space_group": "P-62m", "property": "Mössbauer parameters", "of": {"nucleus": "119Sn"}, "method": {"name": "r²SCAN", "program": "dft", "known_error": "In our tests its isomer shifts missed 27 measured ones by 0.12 mm/s on average, and its splittings were typically a quarter off, and too large for tin(II)."}, "notes": ["The parameters are for atoms at rest. Velocities are for the γ ray of 23.87 keV. The splitting has the sign of eQVzz, for the excited level's tabulated quadrupole moment Q of −132 mb (Stone, IAEA, INDC(NDS)-0833, 2021).", "The isomer shift is against CaSnO₃ or SnO₂, from the density at the nucleus by a straight line that is fitted to the measured shifts of 27 sites. How well it ranks similar crystals hasn't been tested.", "Spin–orbit coupling is left out, which can move the gradients at and beside Pt and Sn. In our tests it moved some heavy elements' by next to nothing, and Bi's in Bi₂Se₃ by over half."], "values": {"sites": {"Sn": {"isomer_shift_mm_per_s": 1.68, "quadrupole_splitting_mm_per_s": 1.03, "Vzz_1e21_V_per_m2": -12.4, "asymmetry": 0.01, "Vzz_axis": "at right angles to c"}}}, "structure": {"cell": {"a": 7.493, "c": 3.929}, "sites": [["Y", "3f", 0.4046, 0, 0], ["Rh", "2d", "1/3", "2/3", 0.5], ["Pt", "1a", 0, 0, 0], ["Sn", "3g", 0.7356, 0, 0.5]], "relaxed_in": "r²SCAN", "starting_structure": "a calculated one from the Open Quantum Materials Database"}, "ground_state": {"method": "r²SCAN", "program": "dft", "energy_above_hull_meV_per_atom": 43, "magnetic_order": "none"}, "notes_on_the_results": {"notes": ["By Löwdin's projections, Sn's valence shell holds 1.34 s and 2.95 p electrons, of which the p orbital along the axis of Vzz holds 1.07 electrons, and the two across it 0.94 each on average. These counts move charge from anions to cations, so they compare only between sites with like neighbours, and to about 0.03 electron. In our tests an imbalance of under 0.2 electron followed the gradient poorly. In a few test crystals an s electron was worth about +3.6 mm/s of shift, and a p electron −0.4."]}, "run_times": {"this_property": ["r²SCAN single point with electric field gradients (9 atoms, 2,541 k-points): 18 s on 16 vCPUs (AMD EPYC).", "r²SCAN single point with electric field gradients (9 atoms, 1,296 k-points): 45 s on 4 vCPUs (AMD EPYC).", "r²SCAN single point (9 atoms, 637 k-points): 36 s on 4 vCPUs (AMD EPYC).", "Together these used 10 vCPU-minutes."]}}